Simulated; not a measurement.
{"formula": "ScMnGa2", "space_group": "Cmcm", "property": "optical response and colour of a metal", "method": {"name": "r²SCAN", "program": "dft", "known_error": "In our tests on 21 metals, its reflectance near 633 nm missed the measured one by 4 percentage points in the median, but by 19 to 28 in copper, TiN and AuAl₂, and in an earlier test by 38 in VN."}, "notes": ["The spectrum is that of independent particles, without local fields or spin–orbit coupling. The free electrons' damping isn't calculated, but taken as 0.1 eV. The transitions between bands are smeared by 0.1 eV, and their lifetimes, which would smooth peaks and dips, are left out.", "A reflectance is a flat surface's at normal incidence, and the colour is that of its mirror reflection in daylight. They and ε are means over polarisations. The film is free-standing and has that mean ε, and the sunlight is AM1.5G. The sphere is far smaller than the wavelength, and a value for a range is a mean over photon energy.", "These are the figures of the magnetic order that is given, and can change much with that order. The plasma energy and colour can be far off if the moments are false.", "The lowest plasmon is taken as the first energy at which ε₁ rises through zero with an ε₂ under 2, or under 5 if that zero is sharp. The strongest peak of energy loss can lie far higher. Over 8 eV ε₁ often grazes zero, so the plasmon can be many eV wide, and another zero could have counted. Its energy hasn't been tested against measurement.", "The remaining notes are on the crystal's structure and ground state.", "r²SCAN can give a metal moments that are too large, or that the real one lacks, and can choose the wrong order."], "values": {"unscreened_plasma_energy_of_free_electrons_eV": 3.9, "least_unscreened_plasma_energy_over_polarisations_eV": 3.49, "polarisation_of_plasmon_and_onset": "along c", "lowest_plasmon_eV": 14.51, "interband_onset_eV": null, "reflectance_percent": {"450 nm": 48, "550 nm": 55, "633 nm": 57, "650 nm": 57}, "permittivity_at_633_nm": {"ε1": -1.5, "ε2": 22}, "interband_ε2": {"0.5 eV": 29, "0.75 eV": 23, "1 eV": 24, "1.25 eV": 27, "1.5 eV": 29, "2 eV": 21, "3 eV": 13, "5 eV": 10}, "plasmonic_quality_−ε1/ε2_at_633_nm": 0.07, "colour_CIELAB": {"L*": 79, "a*": 0, "b*": 6, "C*": 6}, "sunlight_absorbed_by_an_opaque_piece_percent": 45, "daylight_through_a_10_nm_film_percent": 24, "width_of_hyperbolic_range_eV": 0.0, "absorption_of_a_small_sphere_in_water_um2_per_um3": {"400 to 700 nm": 15, "700 to 1350 nm": 4.7}, "mean_interband_ε2_from_800_to_2500_nm": 26}, "structure": {"cell": {"a": 4.193, "b": 10.255, "c": 6.29}, "sites": [["Sc", "4c", 0, 0.0748, 0.25], ["Mn", "4c", 0, 0.7919, 0.25], ["Ga", "8f", 0, 0.3759, 0.0507]], "relaxed_in": "r²SCAN", "starting_structure": "a guess, made by putting other elements into another crystal's structure, and relaxing or resizing it with learned potentials"}, "ground_state": {"method": "r²SCAN", "program": "dft", "energy_above_hull_meV_per_atom": 3, "magnetic_order": "ferromagnetic"}, "notes_on_the_results": {"notes": ["The free electrons' plasma energy is 3.90 eV (3.8 along a, 3.5 along b and 4.4 along c). The plasmon is given for light polarised along c, where the crystal conducts best. That polarisation's ε₁ first rises through zero at 0.89 eV, but with an ε₂ of 22 that is too damped to count as a plasmon. The lowest zero that is sharp, or has little loss, is the plasmon at 14.51 eV.", "Up to 8 eV, the mean ε₂ of the transitions between bands has a local peak of 29 at 1.4 eV. For light polarised along c, the ε₂ of the transitions between bands is already over 1 at 0.3 eV, the lowest energy that is looked at, so no onset is given. A clear window, in which it stays under 1 just above the plasmon, is looked for only where the plasmon lies under 5 eV.", "At 633 nm, by axis, ε is 7.0 + 19i along a, −7.7 + 28i along b and −3.7 + 20i along c. Depending on the polarisation, it reflects 48% along a, 64% along b and 57% along c, a contrast of 16 points.", "The absorption of a small sphere of it in water has no strong, clear peak between 0.5 and 5 eV, but rises to 50 μm² per μm³ by 5 eV. The sphere's plasmon needs ε₁ near −3.5 and a small ε₂.", "From 1.52 eV to 4.69 eV, ε₁ is negative for one polarisation and positive for another, and that is the widest of several such stretches. But to count as hyperbolic it has to be larger in size than ε₂ in both, and no such range is 0.05 eV wide. Within that stretch it comes nearest at 2.14 eV, where ε is 6.3 + 19i along a, −7.4 + 23i along b and −2.3 + 16i along c."]}, "run_times": {"this_property": ["r²SCAN single point with independent-particle optics (8 atoms, 672 k-points, 336-point k-mesh for the optics, 117 bands, k·p interpolation between the k-points, spin-polarised): 39 s on 16 vCPUs (AMD EPYC)."]}}